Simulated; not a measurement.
{"film": "amorphous Ga–Zn oxide (Ga:Zn = 2:1)", "defect": "an oxygen vacancy", "method": "Plane-wave PAW DFT in VASP 6.6.1, with the potentials In_d, Ga_d_GW, Zn, O and H, at 450 eV, in a periodic amorphous cell of about 72 metal atoms, made self-consistent at the one k-point (¼, ¼, ¼). Each run begins with a rough one in PBEsol, which in a charged cell gives a BRMIX warning, as it starts from neutral atoms. Every run is a single point at a structure that r²SCAN relaxed in our DFT code, in a cell that a learned potential had quenched. A defect's structure is a minimum from a search about one site. It needn't be the lowest there, nor its charge the stable one. The cell has one defect for about 100 O, and a uniform background cancels any charge. Its O are matched to the perfect film's by the least movement, which also names any vacant site, and a distance from the defect is from the nearest of that site and its H. The O K edge is the absorption of X-rays by one O's 1s electron, in the dipole approximation, as the mean of three polarisations. The cell is made self-consistent, without spin, with a whole 1s electron or half of one taken from that O and from the cell, in the meta-GGA r²SCAN or LAK. With that density held, the empty levels are found at four special k-points. A line's energy is its level, plus the cost in total energy of the whole hole in the same functional, plus one constant for each method, which puts crystalline ZnO's highest peak at 537.6 eV, the median of seven published spectra, which span 1.1 eV. Lines are Gaussians, 1 eV wide at half height, and there are no vibrations or excitations of a second electron. Everything is for 528 to 548 eV. The edge is where the cross-section first reaches 0.25 Mb, the mean energy is weighted by it, and a peak is a maximum that stands out by 3% of the highest. An initial-state shift is the depth of r²SCAN's 1s level with no hole, less the mean in the perfect cell. For that, the levels of the half of the atoms that lie furthest from the defect are aligned with the perfect cell's. The O is the hydroxyl's, or at a vacancy the one within 4 Å whose level the vacancy changes most, up or down. It's compared with the O at the same site of the perfect film. A film's spectrum would be the mean over all its O. The initial-state shifts aren't corrected for the charged defect's periodic images or background. In, Ga and Zn count as bonded to O within 2.65, 2.35 and 2.5 Å, and to H within 2.45, 2.2 and 2.25, and H to O within 1.3.", "film's_making": "The film is modelled by 8 cubic, periodic and stoichiometric cells of 168 atoms, with no surface and no hydrogen of their own. A learned potential cooled each from a melt, at 10 K/ps from 1,900 to 700 K, at no pressure. r²SCAN relaxed the cells to zero pressure, though a cube keeps a shear stress of about 1 GPa, and aged them: it put a vacancy (neutral, and +2) or a proton at each O, or a hydride beside each metal atom, relaxed, undid that and relaxed again, and kept any form that was over 0.04 eV lower with no O–O or metal–metal bond. A wider search can still find lower ones. A sputtered or ALD film isn't made so, and its structure may differ.", "known_errors": "At three sites in r²SCAN with a whole hole, a 3×3×3 mesh in place of the four k-points changed the cross-section by 1% on average, and moved the edge and peaks by at most 0.1 eV, though a faint peak can come or go. No larger cell was tried, and no second code has repeated a spectrum.", "lab_check": "Six measured peaks of crystalline β-Ga₂O₃, In₂O₃ and Mg(OH)₂ were compared with our nearest ones. On the scale that we had fixed beforehand, from the highest peaks of ZnO and MgO, r²SCAN's with a whole hole were 1.0 eV off on average, or 30% of the peaks' spacing, which misses our bar of 15%. That matched different peaks of MgO, so after seeing the spectra we set the scale here on ZnO alone. On it the miss is 0.5 eV (15%) with a whole hole in either functional, which is no fresh test. Half a hole does as well on the oxides, but gives no separate first peak in the hydroxide. The heights weren't checked, and we found no measured spectrum of a film like these or of a defect.", "series": "O K edges: oxygen vacancies in amorphous Ga–Zn oxide (Ga:Zn = 2:1)", "cell": {"name": "cell 6, site 94", "atoms_with_no_defect": "Ga48 Zn24 O96", "side_Å": 12.84, "film's_density_g/cm³": 5.08}, "charge": "+2", "metals_about_the_vacant_site_in_the_perfect_film": "Ga2Zn", "atoms_within_4_Å_of_the_defect_or_described_below,_by_their_numbers_in_this_cell,_xyz_in_Å": "the vacant site: 0.00 0.00 0.00; O 103: -1.02 -1.85 -0.76; Ga 26: -1.22 -0.36 -1.96; O 96: 0.23 0.70 -2.29; Ga 46: 0.05 -2.43 0.67; Ga 23: -0.72 0.23 2.52; O 154: -0.75 -1.56 2.11; O 117: 1.12 0.59 2.44; O 95: -1.61 1.59 1.68; O 100: 1.04 2.74 0.18; O 109: -2.82 0.18 -1.17; O 145: 1.86 -2.43 0.32; Zn 61: 1.06 2.35 -1.73; O 142: 2.67 -0.30 -1.60; Ga 20: 1.35 -0.72 -3.02; Zn 69: -3.09 1.41 0.33; Ga 30: 1.73 2.29 1.86; O 128: -0.22 -1.69 -3.33; Ga 21: 3.01 -2.04 -1.10", "O": "atom 100", "is": "the most changed O within 4 Å", "neighbours_(and_how_many_O_each_metal_has)": "Ga at 1.86 Å (4 O), Ga at 1.88 Å (4 O), Zn at 1.95 Å (4 O)", "from_the_defect_Å": 2.94, "in_the_perfect_film": "Ga at 1.88 Å (4 O), Ga at 1.93 Å (5 O), Zn at 1.94 Å (4 O)", "moved_from_there_Å": 0.07, "initial-state_shift_in_r²SCAN_eV": -0.49, "of_which_the_change_from_the_perfect_film_eV": -0.25, "absorption_in_the_perfect_film": {"cross-section_in_Mb_at_every_0.5_eV_from_528_eV": {"r²SCAN, whole hole": "0.00 0.00 0.00 0.00 0.00 0.00 0.00 0.02 0.09 0.28 0.60 1.00 1.25 1.16 1.00 0.78 0.62 0.67 0.68 0.58 0.60 0.72 0.81 0.83 0.88 0.84 0.61 0.43 0.38 0.38 0.40 0.37 0.33 0.30 0.29 0.29 0.29 0.30 0.33 0.36 0.38", "r²SCAN, half a hole": "0.00 0.00 0.00 0.00 0.00 0.00 0.02 0.06 0.14 0.25 0.44 0.70 0.93 1.14 1.20 0.96 0.82 0.84 0.76 0.65 0.68 0.79 0.90 1.04 1.18 1.08 0.81 0.63 0.56 0.55 0.51 0.45 0.40 0.37 0.36 0.34 0.34 0.37 0.39 0.41 0.43", "LAK, whole hole": "0.00 0.00 0.00 0.00 0.00 0.00 0.00 0.03 0.13 0.35 0.67 1.03 1.20 1.10 0.93 0.72 0.61 0.66 0.64 0.55 0.58 0.71 0.80 0.80 0.84 0.80 0.59 0.42 0.35 0.36 0.38 0.37 0.33 0.29 0.28 0.29 0.29 0.30 0.32 0.35 0.38"}, "peaks_in_eV_(and_Mb)": {"r²SCAN, whole hole": "534.0 (1.25), 536.8 (0.70), 540.2 (0.89)", "r²SCAN, half a hole": "534.8 (1.21), 540.1 (1.18)", "LAK, whole hole": "534.0 (1.20), 536.7 (0.67), 540.2 (0.84)"}, "edge_eV": {"r²SCAN, whole hole": 532.44, "r²SCAN, half a hole": 532.49, "LAK, whole hole": 532.31}, "mean_energy_eV": {"r²SCAN, whole hole": 538.61, "r²SCAN, half a hole": 539.03, "LAK, whole hole": 538.55}}, "absorption_with_the_defect": {"cross-section_in_Mb_at_every_0.5_eV_from_528_eV": {"r²SCAN, whole hole": "0.00 0.00 0.00 0.00 0.00 0.00 0.01 0.04 0.13 0.28 0.54 0.87 1.01 0.95 0.86 0.70 0.66 0.73 0.80 0.83 0.77 0.76 0.90 1.00 0.95 0.74 0.53 0.42 0.35 0.31 0.27 0.28 0.32 0.34 0.34 0.34 0.35 0.39 0.40 0.38 0.39", "r²SCAN, half a hole": "0.00 0.00 0.00 0.00 0.00 0.01 0.03 0.08 0.15 0.26 0.42 0.59 0.76 0.95 0.94 0.78 0.77 0.83 0.88 0.87 0.81 0.84 1.00 1.20 1.23 1.05 0.83 0.65 0.52 0.41 0.36 0.38 0.40 0.41 0.40 0.41 0.45 0.45 0.43 0.43 0.45", "LAK, whole hole": "0.00 0.00 0.00 0.00 0.00 0.00 0.01 0.05 0.15 0.32 0.59 0.88 0.98 0.95 0.85 0.70 0.65 0.70 0.78 0.79 0.70 0.73 0.89 0.97 0.88 0.67 0.51 0.41 0.34 0.29 0.27 0.28 0.31 0.33 0.34 0.34 0.35 0.38 0.39 0.38 0.40"}, "peaks_in_eV_(and_Mb)": {"r²SCAN, whole hole": "534.0 (1.01), 537.4 (0.83), 539.6 (1.00)", "r²SCAN, half a hole": "534.7 (0.98), 537.2 (0.89), 539.8 (1.25)", "LAK, whole hole": "534.0 (0.98), 537.3 (0.80), 539.5 (0.97)"}, "edge_eV": {"r²SCAN, whole hole": 532.41, "r²SCAN, half a hole": 532.47, "LAK, whole hole": 532.32}, "mean_energy_eV": {"r²SCAN, whole hole": 538.81, "r²SCAN, half a hole": 539.24, "LAK, whole hole": 538.75}}, "change_from_the_perfect_film_eV": {"edge": {"r²SCAN, whole hole": -0.03, "r²SCAN, half a hole": -0.01, "LAK, whole hole": 0.01}, "mean energy": {"r²SCAN, whole hole": 0.2, "r²SCAN, half a hole": 0.22, "LAK, whole hole": 0.2}}, "run_times": ["r²SCAN ground state, with core levels and field gradients, in VASP, 2 runs (167 to 168 atoms): 411 to 727 s each on 16 vCPUs (Intel Xeon).", "r²SCAN single point with a core hole, and its absorption at that density, in VASP, 2 runs (167 to 168 atoms): 1,853 to 2,841 s each on 16 vCPUs (AMD EPYC, Intel Xeon).", "r²SCAN single point with half a core hole, and its absorption at that density, in VASP, 2 runs (167 to 168 atoms): 1,400 to 2,217 s each on 16 vCPUs (AMD EPYC).", "LAK single point with a core hole, and its absorption at that density, in VASP, 2 runs (167 to 168 atoms): 1,817 to 2,197 s each on 16 vCPUs (AMD EPYC).", "LAK ground state, with core levels and field gradients, in VASP, 2 runs (167 to 168 atoms): 559 to 666 s each on 16 vCPUs (Intel Xeon)."]}